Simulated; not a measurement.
{"formula": "Rb2Zn3S4", "space_group": "Ibam", "property": "lattice thermal conductivity", "of": {"temperature_K": 300}, "method": {"name": "the phonons' Boltzmann equation with three-phonon, four-phonon and isotope scattering, and wave-like tunnelling between branches, on forces from r²SCAN", "program": "The DFT code, phono3py 4.13 and FourPhonon 1.3, with our own scripts for the force constants", "known_error": "In our test of r²SCAN near 300 K on 44 crystals that are bonded in three dimensions, it lay typically 13% above single crystals' measured values and 50% above polycrystals', and one in ten was off by a factor of 2."}, "notes": ["The crystal is taken as perfectly ordered, and any mixing of its elements on one kind of site, as in a solid solution, would usually lower the conductivity, and greatly if their masses differ widely.", "The conductivity is a mean over directions, for the perfect lattice as it is at 0 K, whether or not that survives to this temperature.", "The force constants were fitted to the forces in 78 randomly displaced supercells, with Born charges found by perturbation theory with r²SCAN.", "The strongest bonds set the cubic forces' share, which says little of a loosely held atom.", "The carriers' medians are weighted by the heat that each mode carries, and that of the free path needn't be the product of the other two. These medians follow whichever modes still carry the heat, so more scattering can raise them.", "Branches are counted from the lowest at each wavevector.", "The phonons' mesh has 450 wavevectors, and a listed mode's share of the heat is that of all its equivalent wavevectors together. The modes nearest Γ also stand for the longer waves that the mesh misses, so their shares, and those of the lowest frequencies, depend on the mesh. The four-phonon rates are sampled at random, so the lifetime and share of a mode that is scattered mostly that way can be far off.", "Tunnelling between branches is in the conductivity, and is left out of the shares of the heat and of the medians.", "An element's sites are numbered in the order in which the structure lists them.", "Wavevectors q are in the reciprocal axes of the conventional cell.", "The remaining notes are on the crystal's structure and ground state.", "The gap in r²SCAN is typically 20 to 30% too narrow, by our tests."], "values": {"conductivity_W_per_m_K": 1.5, "conductivity_by_axis_W_per_m_K": {"a": 1.8, "b": 1.6, "c": 1.1}, "isotopically_pure_conductivity_W_per_m_K": 1.5, "conductivity_in_100_nm_grains_W_per_m_K": 1.2, "conductivity_by_axis_within_one_100_nm_grain_W_per_m_K": {"a": 1.5, "b": 1.3, "c": 0.79}, "frequency_below_which_heat_is_carried_in_100_nm_grains_cm-1": {"50%": 47, "90%": 131}, "percent_of_heat_by_the_lowest_three_branches_in_100_nm_grains": 57, "lattice_thermal_diffusivity_mm2_per_s": 0.91, "isochoric_heat_capacity_MJ_per_m3_K": 1.61, "heat_carriers": {"median_free_path_nm": 15, "median_speed_km_per_s": 1.9, "median_lifetime_ps": 7.8, "percent_of_heat_capacity_that_carries_half_the_heat": 1.1}, "frequency_below_which_heat_is_carried_cm-1": {"50%": 40, "90%": 115}, "percent_of_heat_by_frequency_cm-1": {"0 to 20": 17, "20 to 40": 34, "40 to 60": 21, "60 to 80": 9, "80 to 100": 6, "100 to 120": 4, "120 to 140": 3, "140 to 160": 3, "over 160": 3}, "percent_of_heat_by_branch": {"1": 17, "2": 24, "3": 24, "4": 4, "5": 2, "6": 1, "7 to 54": 28}, "modes_that_carry_the_most_heat": [{"branch": 3, "at": "q = (0, 0, 1/5)", "equivalent_wavevectors": 2, "frequency_cm-1": 18, "speed_km_per_s": 3.6, "lifetime_ps": 58, "percent_of_heat": 3.6}, {"branch": 1, "at": "q = (0, 1/5, 1/5)", "equivalent_wavevectors": 4, "frequency_cm-1": 16, "speed_km_per_s": 2.0, "lifetime_ps": 58, "percent_of_heat": 2.4}, {"branch": 3, "at": "q = (1/9, 1/5, 0)", "equivalent_wavevectors": 4, "frequency_cm-1": 37, "speed_km_per_s": 3.9, "lifetime_ps": 14, "percent_of_heat": 2.4}, {"branch": 2, "at": "q = (1/9, 0, 0)", "equivalent_wavevectors": 2, "frequency_cm-1": 17, "speed_km_per_s": 2.6, "lifetime_ps": 47, "percent_of_heat": 2.3}, {"branch": 3, "at": "q = (1/9, 1/5, 1/5)", "equivalent_wavevectors": 8, "frequency_cm-1": 39, "speed_km_per_s": 3.7, "lifetime_ps": 8.7, "percent_of_heat": 2.3}, {"branch": 3, "at": "q = (0, 1/5, 0)", "equivalent_wavevectors": 2, "frequency_cm-1": 23, "speed_km_per_s": 3.7, "lifetime_ps": 25, "percent_of_heat": 2.3}, {"branch": 2, "at": "q = (1/9, 1/5, 2/5)", "equivalent_wavevectors": 8, "frequency_cm-1": 29, "speed_km_per_s": 2.0, "lifetime_ps": 34, "percent_of_heat": 2.2}, {"branch": 3, "at": "q = (1/9, 0, 0)", "equivalent_wavevectors": 2, "frequency_cm-1": 25, "speed_km_per_s": 3.8, "lifetime_ps": 21, "percent_of_heat": 2.2}], "heat_capacity_weighted_anharmonic_linewidth_percent_of_frequency": 3.2, "cubic_forces_at_classical_thermal_displacements_percent_of_harmonic": 24, "four_phonon_percent_of_heat_carrying_phonons_scattering": 15, "tunnelling_percent_of_conductivity": 13}, "structure": {"cell": {"a": 5.747, "b": 11.108, "c": 13.54}, "sites": [["Rb", "8j", 0.2337, 0.379, 0], ["Zn", "4a", 0, 0, 0.25], ["Zn", "8g", 0, 0.2754, 0.25], ["S", "16k", 0.2218, 0.1326, 0.1517]], "relaxed_in": "r²SCAN", "starting_structure": "a calculated one from the Materials Project"}, "ground_state": {"method": "r²SCAN", "program": "dft", "energy_above_hull_meV_per_atom": 0, "magnetic_order": "none"}, "notes_on_the_results": {"notes": ["The conductivity would be 20% higher without four-phonon scattering, and 1% lower in the relaxation-time approximation.", "Our own correction for the longest sound waves, which phono3py's mesh samples poorly, gives 10% of the conductivity.", "The grains' walls are taken to scatter every phonon. The conductivity in grains includes 0.19 W/(m K) of tunnelling, which was calculated again with the walls' scattering added to the modes' widths. The values by axis within one grain include tunnelling.", "Tunnelling isn't calculated again for the mean values without four-phonon scattering and with one isotope of each element, but is held at 0.19 W/(m K).", "By the fitted force constants, the lowest optical mode at Γ is 58 cm⁻¹, moving the atoms mostly along c, with 92% of its kinetic energy on Rb; and the lowest mode of the waves that double the cell, at the zone-boundary point q = (0, 0, 1), is 34 cm⁻¹, moving the atoms mostly along a, with 61% of its kinetic energy on Zn (40% on Zn2 and 22% on Zn1) and 36% on S. Under 40 cm⁻¹ the fit can be off by tens of cm⁻¹, and can hide a weak instability. A mode can be low because its atoms are heavy, so these shares needn't show which atom is held most loosely.", "A separate calculation of its harmonic spectrum, by frozen waves, found no imaginary mode at its own wavevectors."]}, "run_times": {"this_property": ["Drawing of randomly displaced supercells: 2 s on 4 vCPUs (AMD EPYC).", "r²SCAN single point, 82 runs: from 7 s (54 atoms, 4 k-points) to 33 s (90 atoms, 2×2×2 k-mesh) on 16 vCPUs (AMD EPYC), summing to 20 min.", "r²SCAN DFPT permittivity and Born charges with their ground state (18 atoms, 24 k-points, further k-points of its own for the field's response): 35 s on 16 vCPUs (Intel Xeon).", "phono3py and FourPhonon, phonon Boltzmann transport with three-phonon scattering and randomly sampled four-phonon processes, after a fit of force constants to given forces (18 atoms, 450 three-phonon q-points): 3.5 min on 16 vCPUs (AMD EPYC).", "Together these used 6.4 vCPU-hours."]}}